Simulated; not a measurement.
{"formula": "SrLaAsSe", "space_group": "R3m", "property": "refractive index and optical absorption", "method": {"name": "r²SCAN+rVV10 by independent particles, moved to HSE06's gap, without excitons, local fields, phonons or spin–orbit coupling", "program": "dft", "known_error": "In our tests on 54 crystals with direct gaps over 1.2 eV, it missed the refractive index measured below the gap by 3% on average, while Abbe numbers were about a quarter too high, and absorption near the edge was often only half the measured."}, "notes": ["r²SCAN+rVV10 misplaces the f levels of La, so the transitions from or to them are unreliable.", "The onsets share the error of HSE06's gap. In our tests on 150 semiconductors to which it gave 1 to 4 eV, HSE06 missed the measured gap by 0.3 eV on average, and was up to about 1 eV too narrow in ionic ones.", "Coordinates of k are in the reciprocal axes of the conventional cell.", "The remaining notes are on the crystal's structure and ground state.", "The gap in r²SCAN+rVV10 is typically 20 to 30% too narrow, by our tests."], "caution": "Some of these results are doubtful; see the notes after them.", "structure": {"cell": {"a": 4.402, "c": 21.583}, "sites": [["Sr", "3a", 0, 0, 0], ["La", "3a", 0, 0, 0.4933], ["As", "3a", 0, 0, 0.753], ["Se", "3a", 0, 0, 0.2456]], "relaxed_in": "r²SCAN+rVV10", "starting_structure": "a calculated one from the Alexandria database"}, "values": {"refractive_index_at_long_wavelengths": 2.77, "electronic_permittivity": 7.7, "refractive_index_at_589_nm": 3.33, "refractive_index_at_589_nm_by_polarisation": {"across c": 3.33, "along c": 3.34}, "birefringence_at_long_wavelengths": 0.106, "birefringence_at_589_nm": 0.008, "abbe_number": null, "onset_of_direct_absorption_at_1_per_μm_eV": 1.71, "onset_above_band_gap_eV": 0.35, "onset_of_direct_absorption_at_10_per_μm_eV": 2.01, "direct_absorption_at_589_nm_per_μm": 13, "efficiency_of_an_ideal_solar_cell_0.5_μm_thick_by_direct_absorption_percent": 21.3}, "ground_state": {"method": "r²SCAN+rVV10", "program": "dft", "energy_above_hull_meV_per_atom": 65, "magnetic_order": "none"}, "notes_on_the_results": {"notes": ["Every transition is moved up by 0.33 eV, which makes the least direct gap 1.71 eV, as in HSE06. The band gap in HSE06 is 1.36 eV, and without phonons nothing is absorbed between the two.", "The transition across r²SCAN+rVV10's least direct gap, at the zone-boundary point k = (0, 0.5, 1), is allowed: its Kane energy 2|p|²/m is 1.01 eV, as a mean over polarisations (1.5 across c and 0.00 along c).", "Some polarisation reaches 1 per μm at 1.71 eV, and at 1.88 eV all of them do, a spread of 0.18 eV. By axis, it is first reached at 1.71 eV across c and 1.88 eV along c.", "Up to 9 eV, the mean ε₂, smoothed by 0.1 eV, has peaks of 6.9 at 3.0 eV, 8.2 at 4.1 eV, 9.0 at 5.6 eV and 7.7 at 6.8 eV.", "Light of 589 nm lies above the direct gap, so the index there is the real part of a complex one, which we haven't tested and which can change fast with the wavelength. The mean index doesn't rise from 656 nm to 486, where it is 3.37 and 3.15, so it has no Abbe number.", "Sunlight (AM1.5G) offers 34.2 mA/cm² above the band gap of 1.36 eV, of which a film 500 nm thick on a mirror, with no reflection at its front, absorbs 21.9 by direct transitions. With only the radiative loss of a perfect absorber with that gap, a film's efficiency would be 21.3%. With so indirect a gap a real film also absorbs with a phonon's help, as silicon does, and could be far more efficient.", "Spin–orbit coupling, which is left out, narrows the band gap by 0.09 eV, and may move the onsets by as much."]}, "run_times": {"this_property": ["HSE06 single point with band energies (4 atoms, 108 k-points, bands at 2 k-points): 16 s on 16 vCPUs (AMD EPYC).", "r²SCAN+rVV10 single point with independent-particle optics (4 atoms, 196 k-points, 65 bands, k·p interpolation between the k-points): 31 s on 4 vCPUs (AMD EPYC).", "r²SCAN+rVV10 single point with independent-particle optics (4 atoms, 196 k-points, 1 k-point for the optics, 25 empty bands): 18 s on 4 vCPUs (AMD EPYC).", "Together these used 7.5 vCPU-minutes."]}}